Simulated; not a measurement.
{"formula": "BiGa2S4", "space_group": "P4/nnc", "property": "orbital make-up of the electronic states", "method": {"name": "r²SCAN, with Löwdin's projections of the states", "program": "our DFT code", "known_error": "In our tests on 61 crystals, our DFT code and VASP agreed within 0.05 eV on a centre and 1 point on a share nine times in ten, but another choice of orbitals often changes a share by 10 to 60% of itself, and typically moves a centre by 0.1 eV, or by 0.3 for an early metal's d and 0.7 for a metal's p."}, "notes": ["Our DFT code projects the states on free atoms' orbitals, made orthogonal by Löwdin's method, and our own script averages over energy, so counts and shares are approximate.", "A shell's centre is the mean energy of the middle 80% of its filled states, over all its element's atoms, and its marks are the means around their 10% and 90% points. Its count includes its share of the bonds, so a formally empty shell has one too.", "Energies are from the valence-band top, and states are counted down to −17 eV. A shell may have gaps between its marks, so its centre is a mean and needn't be a level. Weight in a distant band can pull a mark far out, and the centre too.", "The shares of the highest filled and the lowest empty state are means over any states that are degenerate with them. Those within 0.3 eV can differ, since a flatter band nearby can outweigh that state.", "The rest of the states lies in shells that aren't named, such as most elements' outer s, or in no orbital, as between the atoms.", "These states are calculated without spin–orbit coupling, which would split Bi 6p.", "The remaining notes are on the crystal's structure and ground state.", "Without spin–orbit coupling, the gap in r²SCAN of a compound of Pb, Bi or Po can be far wider than the real one, as it is in PbTe and Bi₂Te₃.", "With spin–orbit coupling a gap in r²SCAN is usually too narrow, so it needn't be nearer the real one than the gap without."], "values": {"filled_shells": {"Bi 6s": {"electrons_per_atom": 1.9, "centre_eV": -9.51, "lower_mark_eV": -12.3, "upper_mark_eV": -3.9}, "Bi 6p": {"electrons_per_atom": 2.4, "centre_eV": null, "lower_mark_eV": null, "upper_mark_eV": -0.2}, "Ga 4s": {"electrons_per_atom": 0.9, "centre_eV": -7.1, "lower_mark_eV": -13.4, "upper_mark_eV": -3.9}, "Ga 4p": {"electrons_per_atom": 1.6, "centre_eV": null, "lower_mark_eV": null, "upper_mark_eV": -1.6}, "S 3p": {"electrons_per_atom": 4.6, "centre_eV": -2.18, "lower_mark_eV": -5.1, "upper_mark_eV": -0.6}}, "shares_within_0.3_eV_of_the_valence_band_top_percent": {"S 3p": 63, "Bi 6p": 27, "Bi 6s": 7, "Ga 4p": 1, "Ga 4s": 1, "the rest": 2}, "shares_within_0.3_eV_of_the_conduction_band_bottom_percent": {"Bi 6p": 63, "S 3p": 12, "Ga 4p": 7, "Ga 4s": 6, "Bi 6s": 2, "the rest": 9}, "shares_of_the_highest_filled_state_percent": {"Bi 6p": 45, "S 3p": 44, "Bi 6s": 8, "Ga 4p": 2, "the rest": 1}, "shares_of_the_lowest_empty_state_percent": {"Bi 6p": 65, "Ga 4p": 9, "S 3p": 8, "Ga 4s": 8, "Bi 6s": 2, "the rest": 8}}, "structure": {"origin_choice": 2, "cell": {"a": 7.594, "c": 12.113}, "sites": [["Bi", "4e", 0.25, 0.25, 0.1201], ["Ga", "4c", 0.25, 0.75, 0.75], ["Ga", "4d", 0.25, 0.75, 0], ["S", "16k", 0.0891, 0.5903, 0.6252]], "relaxed_in": "r²SCAN", "starting_structure": "a calculated one from the Materials Project"}, "ground_state": {"method": "r²SCAN", "program": "our DFT code", "energy_above_hull_meV_per_atom": 0, "magnetic_order": "none"}, "notes_on_the_results": {"notes": ["Part of Bi 6p lies far down, among the s bands, which pull its lower mark down to −8.1 eV, and can pull its centre too, which comes out at −2.30 eV, so neither is given as a value.", "Part of Ga 4p lies far down, among the s bands, which pull its lower mark down to −12.9 eV, and can pull its centre too, which comes out at −6.17 eV, so neither is given as a value."]}, "run_times": {"this_property": ["Our DFT code, r²SCAN single point with density of states (28 atoms, 48 k-points, 320-point k-mesh for the density of states): 48 s on 16 vCPUs (AMD EPYC)."]}}